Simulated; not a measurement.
{"step": "MoO2Br2* → MoO2Br* + Br*", "covered_by": "H*, 9 in the cell, or 7.3 a nm²", "face": "tetragonal MoSi₂(112)", "about": "Part of a network of reactions for the thermal atomic layer deposition of MoSi2 on itself. The slab was cut from the crystal at rev-vdW-DF2's lattice (a = 3.215, c = 7.867 Å), and is 8.3 Å thick, with its lowest 57% of atoms held and Si outermost. In rev-vdW-DF2 it had the lowest surface energy of 19 endings of 9 low-index faces that aren't polar, each in its smallest cell, at chemical potentials midway between those of the film's equilibria with its two neighbouring solids. In rev-vdW-DF2's tests of this slab with Cl, CO and an adatom, a finer k-mesh than the energies' moved an energy of adsorption by up to 0.02 eV (1.8%), a wider cell (where the site was the same) by 0.03 eV (2.3%), and more held layers by 0.09 eV (7.4%), where the percentages are of those energies' mean size. Its outer atoms shift off their symmetric places, in patterns that lie within 0.02 eV a cell of one another. The film is taken to be this form of the crystal, though it may grow in another, or be amorphous.", "method": "Plane-wave PAW DFT in our DFT code. rev-vdW-DF2 made the structures and vibrations, from starts that learned potentials proposed, and r²SCAN+rVV10, optB88-vdW and RPBE are single points on those structures. optB88-vdW is close kin to rev-vdW-DF2, so their agreement shows little. RPBE has no dispersion, so it binds large fragments too weakly, to the slab and to each other. A star marks what is adsorbed. Energies are electronic, with no zero-point energy unless they say so. PET-MAD ran with D3 dispersion. The slab is Mo24Si60, with its lowest 48 atoms held, in a cell of 1.24 nm² by 25 Å, with a dipole correction. Its k-mesh is 2×2 shifted for structures and 3×3 for energies, which are extrapolated from a Gaussian smearing of 0.2 eV. Each energy had a search for lower electronic states. rev-vdW-DF2's also tested for a magnet, and the other methods have spin only where it found one. In a bond or a structure the slab's atoms are marked (s) and the layer's (l), and z is from the slab's highest atom under the layer alone. Atoms count as bonded within 1.22 times the sum of their covalent radii plus 0.1 Å, and hollows of different stacking aren't told apart. Wavenumbers are with the slab held still, so by the reduced mass the stretch of a bond to one of its atoms is too low, by up to about half where that atom is much the lighter. The layer is held still too, so the stretch of a heavy atom's bond to one of its light atoms can be several times too low. The layer's copies are spectators, and whatever the equation names is added to them. Every structure has that same count, which stay whole on the slab but are arranged anew, and its energy is taken against the layer alone, as its own search arranged it, which needn't be the lowest way. What is added can squeeze the spectators into the rest of a small cell, which can cost more than on a wide face at this coverage. Only a metal atom that is added, bare or in a complex, may bond to spectators, and not if one of its ligands is their like. Any other bond to one counts as another species, and so as another step. Whether such a layer would form, or last at a process's temperature, isn't tested here. Each reactant and product is at its lowest found, in a cell of its own with the whole layer. But MoO2Br2* was sought by landing the free molecule, so a lower form may lie behind a barrier. A path may pass through such a form, and the values still count from the given one.", "the_layer_alone_in_rev-vdW-DF2": {"copies_by_their_bonds": {"H to 1 Si": 6, "H to 1 Mo and 1 Si": 3}}, "search": "The learned potential PET-MAD began 18 scans and 40 guesses with the bonds half made, tried tops in 80 further arrangements of the spectators, and refined the lowest. Another search began from a low pose of MoO2Br2* that DFT had relaxed. DFT tried only the lowest few paths, and a lower one may exist. Moves between sites, of the spectators too, are taken to be faster than the step.", "known_errors": ["Against 15 barriers of small molecules on Ru, Rh, Ir and NiAl, derived from measurements (three are those of functionals that match molecular beams, one of them RPBE), the mean absolute error was 0.41 eV (46% of the mean size) in rev-vdW-DF2, 0.50 (55%) in r²SCAN+rVV10, 0.35 (39%) in optB88-vdW and 0.16 (18%) in RPBE. On average rev-vdW-DF2 put the 7 from the gas 0.56 eV (77%) too low, the 5 splittings on the surface 0.29 eV (31%) too low and the 3 recombinations 0.28 eV (22%) too high. In rev-vdW-DF2, 29 differences between them of over 0.2 eV (0.87 on average) were 58% off, and 86% had the right sign. So rev-vdW-DF2 missed our pass mark (0.2 eV and 25%, with differences under 50% off and 85% right in sign). RPBE met it. Trends between faces are barely tested. No measured case had a halogen, a precursor or a large ligand, or was on Mo or a silicide.", "In all 26 whole reactions that were checked against tabulated enthalpies (of metal halides, carbonyls and RuO₄), all four methods put the way from the gaseous precursor to the film too far uphill, by a mean 1.6 to 1.9 eV a molecule (47% to 57% of the mean size). Their spread doesn't show this error, and how it's shared among the steps is unknown.", "That check is of clean faces. Among spectators only two values were checked, water's binding among O on Ru and CO's barrier to burning among O on Rh (with 0.44 of a layer, against the measured 0.5), and the mean absolute error was 0.18 eV (20% of the mean size) in rev-vdW-DF2, 0.33 (37%) in r²SCAN+rVV10, 0.18 (21%) in optB88-vdW and 0.27 (30%) in RPBE. These are too few for a pass.", "A lower arrangement may exist. A fragment that is no step's reactant has seldom had such a start.", "Of 161 random states and tops on covered faces, a search twice as long from another seed found one lower by over 0.1 eV for 29 (18%), by 1.12 eV at most, and only a higher one for 25. It found one for 1 of the 2 that had none.", "In 14 random cases with no spin in the narrower cells, VASP's r²SCAN+rVV10 gave the saddles' heights over their two ends within 0.008 eV of this program's on average (1.0% of their mean size), and 0.04 eV at worst."], "outcome": "The top is a saddle that was converged on DFT's forces, with a negative curvature along its mode. DFT relaxations from its two sides gave the structures before and after it. Those could stop at 0.05 eV/Å, so either may be a shelf and no true minimum.", "top_above_the_reactants_eV": {"covered": {"rev-vdW-DF2": 0.85, "r²SCAN+rVV10": 1.02, "optB88-vdW": 0.81, "RPBE": 0.81, "range": "0.21 eV, 24% of their mean size (0.21 eV without RPBE)"}, "clean": {"rev-vdW-DF2": 0.11, "r²SCAN+rVV10": -0.08, "optB88-vdW": 0.15, "RPBE": 0.11}}, "top_above_the_free_molecule_eV": {"covered": {"rev-vdW-DF2": -2.06, "r²SCAN+rVV10": -2.38, "optB88-vdW": -2.1, "RPBE": -0.06, "range": "2.32 eV, 141% of their mean size (0.32 eV without RPBE)", "signs": "agree"}, "clean": {"rev-vdW-DF2": -2.93, "r²SCAN+rVV10": -3.42, "optB88-vdW": -2.95, "RPBE": -1.32}}, "rise_of_the_top_from_the_clean_face_eV": {"rev-vdW-DF2": 0.87, "r²SCAN+rVV10": 1.04, "optB88-vdW": 0.85, "RPBE": 1.26, "range": "0.41 eV, 41% of their mean size (0.19 eV without RPBE)", "signs": "agree"}, "entrance": "PET-MAD pressed the molecule through the layer onto the slab and lifted it off in several ways, and DFT relaxed only the highest point of the lowest one or two, with the height of its centre held and springs that keep its bonds from stretching far, which can raise it. A point whose layer then moved by over 0.8 Å is passed over, so the easiest way in may be lower. It lay 1.7 Å from the slab, and at -0.56 eV against the free molecule in rev-vdW-DF2. So no clear barrier over the gas was seen, but the potential may hide one further in. In rev-vdW-DF2 it takes 0.6 eV/Å to hold it there, so it's on a steep slope, and the top lies elsewhere. The layer moved by up to 0.4 Å in that relaxation, so a point further in may lie higher.", "rates": {"about": "By transition-state theory, at kT/h over the highest in free energy of the top and the two sides, with no tunnelling, diffusion or count of equivalent paths. Where two fragments meet, a constant is per site, and is to be multiplied by both coverages. The adsorbate's atoms vibrate harmonically on a rigid slab, with imaginary modes and those under 50 cm⁻¹ raised to that, which understates the entropy of what is loosely bound. They leave out the layer's own vibrations and the entropy of its arrangements. The products apart have no energy here, so no rise to them is counted.", "°C": [200, 300, 400], "forward": {"rev-vdW-DF2_zero_point_change_to_the_top_eV": -0.01, "rev-vdW-DF2_prefactor_over_the_top_at_300_°C_per_s": "2.4e+12", "log10_rate_constant_per_s": {"rev-vdW-DF2": [3.4, 5.0, 6.1], "r²SCAN+rVV10": [1.6, 3.5, 4.8], "optB88-vdW": [3.8, 5.3, 6.4], "RPBE": [3.8, 5.3, 6.4], "range": [2.2, 1.8, 1.6], "range_without_RPBE": [2.2, 1.8, 1.6]}}, "from_the_gas": {"about": "Of an ideal gas that is trapped at every collision, and then either leaves or takes this step, on 15 sites a nm². It assumes a free way to where the path begins, which may be a ready hole in the layer, so the real chance may be orders of magnitude lower.", "collisions_per_site_and_s_at_10_Pa": [4800.0, 4300.0, 4000.0], "log10_chance_per_collision_if_the_way_in_is_free": {"rev-vdW-DF2": [0.0, 0.0, 0.0], "r²SCAN+rVV10": [0.0, 0.0, 0.0], "optB88-vdW": [0.0, 0.0, 0.0], "RPBE": [-6.7, -6.7, -6.6], "range": [6.7, 6.7, 6.6], "range_without_RPBE": [0.0, 0.0, 0.0]}}}, "in_rev-vdW-DF2": {"apart": {"MoO2Br2*": "Mo to 2 Mo and 5 Si; Br to 1 Si; O to 1 Mo and 1 Si; O to 2 Si"}, "along_the_path": {"before": {"eV_against_the_top_on_the_structures_mesh": -0.82, "parting_Mo1–Br2_Å": 2.53, "bonded": "Mo to 2 Mo and 5 Si; Br to 1 Si; O to 1 Mo and 1 Si; O to 2 Si"}, "top": {"eV_against_the_top_on_the_structures_mesh": 0.0, "parting_Mo1–Br2_Å": 3.9, "bonded": "Mo to 2 Mo and 5 Si; Br to 1 Si (×2); O to 1 Mo and 1 Si; O to 2 Si"}, "after": {"eV_against_the_top_on_the_structures_mesh": -0.42, "parting_Mo1–Br2_Å": 5.38, "bonded": "Mo to 2 Mo and 5 Si; Br to 1 Si (×2); O to 1 Mo and 1 Si; O to 2 Si"}}, "at_the_top": {"bonds_to_the_slab_Å": {"Mo1–Si(s)": [2.44, 2.48, 2.55, 2.61, 2.93], "Mo1–Mo(s)": [3.0, 3.13], "Br2–Si(s)": [2.43], "Br3–Si(s)": [2.45], "O4–Si(s)": [1.75], "O4–Mo(s)": [2.15], "O5–Si(s)": [1.77, 1.78]}, "own_bonds_Å": {"Mo1–Br3": 2.69, "Mo1–O4": 2.0, "Mo1–O5": 2.25}, "bader_charge_e": -3.15, "bader_charges_e": {"Mo1": 0.74, "Br2": -0.58, "Br3": -0.48, "O4": -1.3, "O5": -1.54}, "work_function_eV": {"the_layer_alone": 4.85, "with_it": 5.14}, "wavenumbers_cm-1": "34 53 74 76 135 147 196 212 227 310 343 479 520 544 615", "to_the_nearest_spectators_Å": ["O5–H(l) 2.57", "Br2–H(l) 2.83", "Br2–H(l) 3.08"], "structure_Å": "Mo1 0.00 0.00 0.47; Br2 2.81 2.20 2.05; Br3 -1.68 1.20 2.21; O4 1.24 -1.57 0.41; O5 -1.13 -1.81 1.18; Si(s) -0.06 -0.02 -1.97; Mo(s) 2.35 -0.75 -1.24; Mo(s) -0.82 2.40 -1.37; Si(s) -1.74 -1.69 -0.48; Si(s) 1.53 1.73 -0.59; Si(s) 0.15 -2.92 0.70; Si(s) -2.28 0.77 -0.13; Si(s) 4.05 1.12 0.26; H(l) 0.62 -3.51 1.99; H(l) 4.74 0.27 1.30; H(l) 0.50 4.17 1.50"}}, "notes": ["Where a top lies below the reactants or the products, the barrier is only the rise to the higher of those."], "doubts": ["Some of these results are doubtful; see the notes after them."], "notes_on_the_results": {"doubts": ["MoO2Br2*, with the layer, moves an atom of the slab by about 1.28 Å, so it doesn't simply lie on the face as that was cut.", "In rev-vdW-DF2 3 of 5 starts of MoO2Br2* on the clean face didn't stay as they were. The lowest of those became MoO2* + 2 Br*, 1.08 eV below the given state, which may be short-lived.", "On a rigid slab the saddle has no imaginary mode, so its lowest one is left out of the rates.", "The top, with the layer, moves an atom of the slab by about 1.35 Å, so it doesn't simply lie on the face as that was cut."]}, "run_times": ["a search for a fragment's layers with the learned potential PET-MAD (113 atoms): 2,880 s on 16 vCPUs (AMD EPYC).", "anneals by molecular dynamics, and relaxations with a learned potential, and not DFT (93 atoms): 134 s on one shared H100.", "relaxations with a learned potential, and not DFT (93 atoms): 2 s on one shared H100.", "rev-vdW-DF2 relaxation of a slab in our DFT code, 5 runs (93 atoms): 46 to 82 s each on 16 vCPUs (AMD EPYC).", "rev-vdW-DF2 single point on a slab in our DFT code, with a search for lower electronic states, 4 runs (93 to 98 atoms): 22 to 322 s each on 16 vCPUs (AMD EPYC, Intel Xeon).", "a search for a fragment's poses with the learned potential PET-MAD (89 atoms): 1,101 s on 16 vCPUs (AMD EPYC).", "a search for a step's saddles with the learned potential PET-MAD, 3 runs (89 to 98 atoms): 1,097 to 2,483 s each on 16 vCPUs (AMD EPYC, Intel Xeon).", "a search for a fragment's poses among spectators with the learned potential PET-MAD (98 atoms): 744 s on 16 vCPUs (AMD EPYC).", "rev-vdW-DF2 search for a saddle and its ends in our DFT code, with the learned potential PET-MAD choosing the steps, 2 runs (98 atoms): 1,747 to 4,048 s each on 16 vCPUs (Intel Xeon).", "r²SCAN+rVV10 single point on a slab in our DFT code, with a search for lower electronic states, 2 runs (93 to 98 atoms): 157 to 186 s each on 16 vCPUs (AMD EPYC, Intel Xeon).", "optB88-vdW single point on a slab in our DFT code, with a search for lower electronic states, 2 runs (93 to 98 atoms): 42 to 80 s each on 16 vCPUs (AMD EPYC, Intel Xeon).", "RPBE single point on a slab in our DFT code, with a search for lower electronic states, 2 runs (93 to 98 atoms): 32 to 47 s each on 16 vCPUs (AMD EPYC, Intel Xeon).", "rev-vdW-DF2 force constants of an adsorbate by finite differences in our DFT code (98 atoms): 914 s on 16 vCPUs (Intel Xeon)."]}